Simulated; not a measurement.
{"formula": "MgPd3Sb2", "space_group": "C2/m", "property": "relaxed structure and formation energy", "method": {"name": "r²SCAN", "program": "dft", "known_error": "On compounds other than oxides and halides in our tests, it missed measured formation enthalpies by 0.06 eV per atom and volumes by 1.6% on average. Its competing phases and elements may have used any of our builds. Put on one zero, their energies agreed within 0.13 meV per atom in nine of ten, but about one magnetic run in fifty ended in another state."}, "notes": ["The values with spin–orbit coupling rest on a further run, with no atom moved. All the others leave it out.", "The hull is built from a list of measured and predicted phases of these elements, in the same method. Most of those were relaxed by a learned potential and then loosely by DFT, which in a few left the potential's cell as it was.", "In our tests the cohesive energies of 22 transition metals missed by 0.4 eV per atom on average, and a compound carries its elements' errors in proportion.", "The states at the Fermi level are averaged over about 0.1 eV.", "A label such as Mg1 counts that element's sites, in the structure's order.", "The formation energy is relative to hcp Mg, fcc Pd (ferromagnetic in r²SCAN, unlike the real metal; the moments lower that metal by about 10 meV per Pd atom) and rhombohedral Sb.", "Our list of phases has no other structure of this formula, so none was compared."], "caution": "Some of these results are doubtful; see the notes after them.", "values": {"formation_energy_eV_per_atom": -0.464, "energy_above_hull_meV_per_atom": 95, "cohesive_energy_eV_per_atom": 3.65, "band_gap_eV": 0.0, "states_at_fermi_level_per_eV_per_atom": 0.37, "unenhanced_sommerfeld_coefficient_mJ_per_K2_per_mol_of_atoms": 0.88, "density_g_per_cm3": 8.47, "volume_Å3_per_atom": 19.18, "magnetic_order": "none", "formation_energy_with_spin_orbit_eV_per_atom": -0.457, "band_gap_with_spin_orbit_eV": 0.0, "states_at_fermi_level_with_spin_orbit_per_eV_per_atom": 0.37, "dimensions_of_bonding": 3, "is_polar": false, "nearest_neighbours_Å": {"Pd–Sb": 2.6, "Mg–Pd": 2.62}, "neighbours": {"Mg1": "6 Pd (2 at 2.62 and 4 at 2.78 Å) and 6 Sb (2 at 3.08 and 4 at 3.18 Å)", "Mg2": "7 Pd (5 at 2.83 to 2.87 and 2 at 3.28 to 3.49 Å) and 6 Sb at 3.14 to 3.52 Å [2 more Sb at 3.72 Å]", "Pd1": "4 Sb (2 at 2.67 and 2 at 2.78 Å) and 4 Pd at 2.78 Å", "Pd2": "2 Sb at 2.60 Å, 2 Mg at 2.62 and 3.28 Å and 5 Pd (2 at 2.78, 2 at 3.08 and 1 at 3.36 Å)", "Pd3": "4 Sb (1 at 2.68, 2 at 2.74 and 1 at 2.77 Å), 3 Mg (1 at 2.86 and 2 at 2.87 Å) and 3 Pd (2 at 2.87 and 1 at 3.14 Å)", "Pd4": "4 Sb (1 at 2.60, 1 at 2.63 and 2 at 2.87 Å), 3 Mg (2 at 2.83 and 1 at 3.49 Å) and 4 Pd (1 at 2.95, 2 at 3.05 and 1 at 3.14 Å)", "Pd5": "5 Sb at 2.72 to 2.93 Å, 2 Mg at 2.78 Å and 3 Pd (1 at 2.95 and 2 at 3.08 Å)", "Sb1": "6 Pd at 2.60 to 2.87 Å, 2 Mg at 3.08 and 3.47 Å and 2 Sb at 3.39 Å [2 more Mg at 3.72 Å]", "Sb2": "5 Pd at 2.67 to 2.82 Å, 3 Mg (1 at 3.32 and 2 at 3.52 Å) and 3 Sb (1 at 3.35 and 2 at 3.39 Å)", "Sb3": "6 Pd at 2.60 to 2.93 Å and 4 Mg (2 at 3.14 and 2 at 3.18 Å)"}, "lowest_mixture_of_other_formulas": [{"formula": "PdSb", "space_group": "P6_3/mmc", "share_of_atoms": 0.417, "formation_energy_eV_per_atom": -0.429, "structure_is_from": "the Materials Project"}, {"formula": "Mg2Pd5Sb", "space_group": "Pbam", "share_of_atoms": 0.333, "formation_energy_eV_per_atom": -0.639, "structure_is_from": "Alexandria"}, {"formula": "MgPdSb", "space_group": "F-43m", "share_of_atoms": 0.25, "formation_energy_eV_per_atom": -0.668, "structure_is_from": "the Materials Project"}], "energy_above_that_mixture_meV_per_atom": 95}, "structure": {"cell": {"a": 18.242, "b": 4.432, "c": 8.542, "beta": 90.65}, "sites": [["Mg", "2a", 0, 0, 0], ["Mg", "4i", 0.1916, 0, 0.7264], ["Pd", "2d", 0, 0.5, 0.5], ["Pd", "4i", -0.0123, 0, 0.3049], ["Pd", "4i", 0.2295, 0, 0.4021], ["Pd", "4i", 0.2985, 0, 0.0675], ["Pd", "4i", 0.4301, 0, 0.8709], ["Sb", "4i", 0.1589, 0, 0.1255], ["Sb", "4i", 0.3587, 0, 0.5766], ["Sb", "4i", 0.4264, 0, 0.2132]], "relaxed_in": "r²SCAN", "before_relaxation": {"source": "a guess, made by putting other elements into a known structure and scaling its cell", "space_group": "C2/m", "cell": {"a": 17.378, "b": 4.207, "c": 10.286, "beta": 106.98}, "sites": [["Mg", "2a", 0, 0, 0], ["Mg", "4i", 0.1607, 0, 0.7036], ["Pd", "2d", 0, 0.5, 0.5], ["Pd", "4i", 0.0468, 0, 0.3181], ["Pd", "4i", 0.2181, 0, 0.3922], ["Pd", "4i", 0.3182, 0, 0.0349], ["Pd", "4i", 0.3861, 0, 0.8129], ["Sb", "4i", 0.1947, 0, 0.1299], ["Sb", "4i", 0.3626, 0, 0.5475], ["Sb", "4i", 0.4582, 0, 0.2212]]}}, "notes_on_the_results": {"notes": ["DFT reaches this structure both by itself and after a learned potential has taken the relaxation's first steps. No distortion of lower symmetry was looked for, except any that an order of spins or orbitals brings, so the crystal may be unstable against one.", "The crystal's relaxation moved far from the starting structure.", "No lower state came from starting with parallel spins."]}, "run_times": {"relaxation_and_ground_state": ["The learned potential PET-MAD, first guess at the structure, which DFT may not use (18 atoms): 14 s on 4 vCPUs (Intel Xeon).", "r²SCAN single point, 2 runs (18 atoms, spin-polarised): 63 s (30 k-points) and 70 s (36 k-points) on 4 vCPUs (Intel Xeon).", "r²SCAN single point, 4 runs (18 atoms): from 13 s (108 k-points, light settings) to 30 s (270 k-points) on 16 vCPUs (Intel Xeon), summing to 83 s.", "r²SCAN relaxation, 4 runs (18 atoms): from 33 s (60 k-points, 8 steps) to 1.9 min (120 k-points, 18 steps) on 16 vCPUs (Intel Xeon), summing to 4.6 min.", "r²SCAN single point with band energies (18 atoms, 150 k-points, bands at 196 k-points): 47 s on 16 vCPUs (Intel Xeon).", "r²SCAN single point with density of states (18 atoms, 80 k-points, 640-point k-mesh for the density of states): 44 s on 16 vCPUs (Intel Xeon).", "r²SCAN+SOC single point with density of states (18 atoms, 80 k-points, 640-point k-mesh for the density of states): 2.1 min on 16 vCPUs (Intel Xeon).", "Together these used 2.7 vCPU-hours."]}}